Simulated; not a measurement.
{"formula": "Ti4Sn2N", "space_group": "Pbam", "property": "relaxed structure and formation energy", "method": {"name": "r²SCAN", "program": "dft", "known_error": "On alloys and other crystals with few anions or none in our tests, it missed measured formation enthalpies by 0.05 eV per atom and volumes by 1.5% on average. Its competing phases and elements may have used any of our builds. Put on one zero, their energies agreed within 0.13 meV per atom in nine of ten, but about one magnetic run in fifty ended in another state."}, "notes": ["A learned potential took the relaxation's first steps, and DFT finished it. No distortion of lower symmetry was looked for, except any that an order of spins or orbitals brings, so the crystal may be unstable against one.", "The values with spin–orbit coupling rest on a further run, with no atom moved. All the others leave it out.", "The hull is built from a list of measured and predicted phases of these elements, in the same method. Most of those were relaxed by a learned potential and then loosely by DFT, which in a few left the potential's cell as it was.", "In our tests the cohesive energies of 22 transition metals missed by 0.4 eV per atom on average, and a compound carries its elements' errors in proportion.", "The states at the Fermi level are averaged over about 0.1 eV.", "A label such as Ti1 counts that element's sites, in the structure's order.", "The formation energy is relative to ω-Ti (lower in r²SCAN than its usual form), grey Sn and N₂ molecules.", "Our list of phases has no other structure of this formula, so none was compared."], "structure": {"cell": {"a": 7.284, "b": 10.162, "c": 3.156}, "sites": [["Ti", "4g", 0.1635, 0.0701, 0], ["Ti", "4h", 0.1288, 0.8202, 0.5], ["Sn", "4g", 0.0577, 0.3604, 0], ["N", "2b", 0, 0, 0.5]], "relaxed_in": "r²SCAN", "before_relaxation": {"source": "a calculated one from the Alexandria database", "space_group": "Pbam", "cell": {"a": 7.327, "b": 10.233, "c": 3.167}, "sites": [["Ti", "4g", 0.1632, 0.0699, 0], ["Ti", "4h", 0.1288, 0.821, 0.5], ["Sn", "4g", 0.0571, 0.3602, 0], ["N", "2b", 0, 0, 0.5]]}}, "values": {"formation_energy_eV_per_atom": -0.805, "energy_above_hull_meV_per_atom": 69, "cohesive_energy_eV_per_atom": 5.1, "band_gap_eV": 0.0, "states_at_fermi_level_per_eV_per_atom": 0.84, "unenhanced_sommerfeld_coefficient_mJ_per_K2_per_mol_of_atoms": 1.97, "density_g_per_cm3": 6.3, "volume_Å3_per_atom": 16.68, "magnetic_order": "none", "list_of_orders": [{"order": "parallel spins", "energy_meV_per_magnetic_atom": -0.5}, {"order": "no moments", "energy_meV_per_magnetic_atom": 0}], "formation_energy_with_spin_orbit_eV_per_atom": -0.805, "band_gap_with_spin_orbit_eV": 0.0, "states_at_fermi_level_with_spin_orbit_per_eV_per_atom": 0.84, "dimensions_of_bonding": 3, "is_polar": false, "nearest_neighbours_Å": {"Ti–N": 2.05, "Ti–Sn": 2.78}, "neighbours": {"Ti1": "2 N at 2.10 Å (97° apart), 9 Ti at 2.78 to 3.35 Å and 3 Sn (1 at 2.94, 1 at 2.96 and 1 at 3.05 Å)", "Ti2": "1 N at 2.05 Å, 4 Sn (2 at 2.78 and 2 at 2.81 Å) and 8 Ti at 2.87 to 3.35 Å", "Sn": "7 Ti at 2.78 to 3.05 Å and 3 Sn (1 at 2.96 and 2 at 3.16 Å)", "N": "6 Ti (2 at 2.05 and 4 at 2.10 Å) [NTi₆ octahedron, angles 83 to 97°]"}, "lowest_mixture_of_other_formulas": [{"formula": "Ti3SnN", "space_group": "Cmcm", "share_of_atoms": 0.714, "formation_energy_eV_per_atom": -1.076, "structure_is_from": "OQMD"}, {"formula": "Ti6Sn5", "space_group": "P6_3/mmc", "share_of_atoms": 0.196, "formation_energy_eV_per_atom": -0.397, "structure_is_from": "the Materials Project"}, {"formula": "Ti2Sn3", "space_group": "Cmce", "share_of_atoms": 0.089, "formation_energy_eV_per_atom": -0.303, "structure_is_from": "the Materials Project"}], "energy_above_that_mixture_meV_per_atom": 69}, "notes_on_the_results": {"notes": ["This is the lowest state found from seven collinear starts. The list's distances and energies, per Ti, are from rougher runs with fewer k-points, on the structure relaxed from parallel spins. With the two compared states relaxed and with the full k-points, the lowest of them loses its moments."]}, "run_times": {"relaxation_and_ground_state": ["The learned potential PET-MAD, first guess at the structure, which DFT may not use (14 atoms): 10 s on 4 vCPUs (AMD EPYC).", "r²SCAN single point, 9 runs (14 atoms): from 21 s (144 k-points, light settings) to 2.1 min (144 k-points, spin-polarised, light settings) on 4 vCPUs (Intel Xeon), summing to 9.7 min.", "r²SCAN single point, 6 runs (14 atoms): from 9 s (144 k-points, spin-polarised, light settings) to 50 s (400 k-points, spin-polarised) on 16 vCPUs, summing to 3.0 min.", "r²SCAN relaxation (14 atoms, 162 k-points, 6 steps): 18 s on 16 vCPUs (Intel Xeon).", "r²SCAN single point with band energies (14 atoms, 192 k-points, bands at 198 k-points): 19 s on 16 vCPUs (Intel Xeon).", "r²SCAN single point with density of states (14 atoms, 108 k-points, 864-point k-mesh for the density of states): 7 s on 16 vCPUs (AMD EPYC).", "r²SCAN+SOC single point with density of states (14 atoms, 108 k-points, 864-point k-mesh for the density of states): 57 s on 16 vCPUs (Intel Xeon).", "Together these used 1.9 vCPU-hours."]}}